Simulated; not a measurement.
{"material": "amorphous Si₅₂Al₂₈P₂₀ oxide", "nominal_atomic_percent": {"Al": 9.46, "O": 66.22, "P": 6.76, "Si": 17.57}, "how_its_cells_were_made": "The learned potential PET-MAD-S 1.6 cooled 6 melts of about 99 atoms (starting temperature 3800 to 4500 K) at 83 to 99 K/ps, with its pressure corrected to DFT's, to 45% of their starting temperature, and then to 300 K in a few ps. VASP, in r²SCAN+rVV10 without spin, then relaxed each glass's atoms and volume at 0 K. Springs kept the hot anions from pairing. So fast a quench leaves more disorder than a real glass has, and the composition may really crystallise or unmix.", "cell": "Number 4 of 6. One cell's values scatter about the glass's.", "atoms_in_the_cell": {"Al": 9, "O": 65, "P": 7, "Si": 17}, "structure": {"method": "A learned potential's quench, last relaxed in r²SCAN+rVV10 by our DFT code.", "cubic_cell_side_angstrom": 11.143, "positions_angstrom": {"Al": [[11.01, 0.51, 5.88], [9.53, 9.08, 8.25], [1.33, 2.74, 6.46], [0.64, 4.77, 2.56], [10.14, 10.94, 1.44], [5.54, 6.57, 7.29], [4.84, 7.73, 0.36], [9.95, 1.43, 8.4], [4.64, 4.84, 1.85]], "O": [[1.77, 6.18, 8.98], [9.85, 10.58, 5.21], [6.89, 10.08, 7.26], [0.59, 1.79, 4.86], [5.16, 10.69, 3.23], [4.65, 10.16, 8.42], [4.53, 2.29, 9.42], [9.7, 8.41, 6.7], [7.2, 3.83, 7.06], [0.87, 4.84, 0.78], [3.99, 9.2, 10.92], [9.52, 2.74, 3.09], [5.22, 8.15, 6.7], [1.85, 8.16, 2.59], [10.82, 0.58, 2.82], [7.36, 4.02, 4.53], [6.85, 1.48, 7.97], [4.73, 3.73, 0.55], [3.96, 1.53, 4.24], [7.1, 10.83, 9.88], [7.68, 4.61, 1.89], [3.16, 8.1, 8.67], [0.22, 0.71, 9.23], [0.92, 4.28, 7.22], [2.35, 3.79, 9.46], [11.06, 9.25, 8.98], [8.04, 7.22, 2.0], [6.59, 3.68, 9.63], [2.7, 10.32, 4.16], [4.15, 5.9, 8.17], [3.58, 6.29, 2.22], [7.91, 6.17, 10.74], [0.9, 10.68, 6.91], [0.48, 11.01, 0.49], [1.6, 5.78, 3.57], [2.42, 1.94, 7.67], [5.22, 3.15, 5.63], [6.87, 6.52, 8.45], [5.86, 5.54, 5.93], [5.19, 8.53, 1.98], [2.25, 10.38, 9.25], [9.53, 9.37, 1.8], [10.14, 5.25, 2.83], [8.49, 8.19, 9.34], [8.9, 2.67, 8.92], [4.32, 3.9, 3.39], [4.72, 10.63, 5.83], [6.48, 10.5, 1.17], [0.59, 8.79, 4.89], [10.99, 4.52, 9.68], [6.37, 1.74, 0.2], [8.79, 0.6, 0.61], [3.73, 6.56, 10.58], [2.73, 3.4, 5.33], [5.76, 6.12, 1.19], [6.24, 7.97, 10.41], [3.04, 7.62, 4.48], [9.64, 3.99, 0.63], [2.44, 1.43, 10.44], [10.77, 1.88, 6.97], [0.94, 3.09, 2.73], [7.23, 9.35, 3.22], [9.31, 8.14, 4.15], [0.21, 2.48, 11.08], [9.04, 10.99, 8.2]], "P": [[6.51, 4.18, 5.7], [6.0, 9.72, 2.38], [2.57, 6.87, 3.17], [11.03, 3.98, 11.13], [4.01, 3.06, 4.63], [3.24, 6.64, 9.15], [7.37, 7.23, 9.71]], "Si": [[0.86, 10.42, 8.48], [3.57, 9.51, 9.43], [4.13, 11.07, 4.43], [7.28, 0.41, 0.18], [1.96, 8.91, 4.12], [7.4, 2.96, 8.43], [7.39, 0.01, 8.34], [8.63, 8.51, 2.76], [7.38, 6.03, 1.17], [2.95, 2.31, 9.14], [0.92, 1.05, 10.72], [5.32, 9.69, 7.02], [5.5, 2.88, 10.58], [9.17, 4.11, 2.29], [1.22, 4.66, 8.72], [11.04, 2.05, 3.35], [10.12, 8.99, 5.27]]}}, "density": {"method": "The volume that VASP's r²SCAN+rVV10 gave after the learned potential's quench.", "known_error": "It was 4% from the measured density (root mean square) in 45 oxide glasses and dense films.", "g_per_cm3": 2.37}, "thermal_conductivity": {"method": "Calculated by the harmonic theory of Allen and Feldman, in r²SCAN+rVV10 without spin, by our plane-wave PAW DFT code. That relaxed the cell's atoms again at its volume, to 0.003 eV/Å, and found its force constants by perturbation theory, at 500 eV and Γ. They were interpolated to 4×4×4 wavevectors, with the long-ranged forces of the Born charges. A mode's diffusivity sums its couplings to the others by the heat flux, and we gave that sum's delta function a Gaussian's standard deviation of 1.5 meV, which is four spacings of the lower half of the modes. The modes have Bose–Einstein statistics, and the structure is frozen at every temperature. Anharmonicity, the long free paths of sound waves, any electrons' heat and a film's interfaces are left out.", "known_error": "It usually reads low, and it failed its check on films. For about 55 bulk oxide glasses at room temperature, it gave a median 0.8 of the measured value, and 0.65 to 1.1 for eight in ten. About a quarter of those were measured as diffusivities, which we multiplied by our own heat capacities. For 19 oxide and nitride films the median was 0.8 too, but that range was 0.5 to 1.6, and it predicted the changes between one laboratory's films no better than assuming none. In–Zn and In–Ga–Zn oxides read 0.45 to 0.75, and no oxide of Hf or Zr could be checked. Other temperatures are nearly unchecked, and the cold values can be much lower still, as Si₃N₄'s was at 100 K.", "at_300_k_w_per_m_k": 0.828, "along_x_y_and_z_at_300_k_w_per_m_k": [0.787, 0.801, 0.896], "by_temperature_w_per_m_k": {"100 K": 0.412, "150 K": 0.573, "200 K": 0.685, "250 K": 0.767, "300 K": 0.828, "400 K": 0.912, "500 K": 0.965, "600 K": 1.0}}, "dielectric_response": {"method": "Perturbation theory in r²SCAN+rVV10 by our DFT code, on a shifted 2×2×2 mesh, with the ions' part from the harmonic modes at Γ. One soft mode can dominate that part in a cell.", "known_error": "These weren't themselves checked against measurements. In 356 oxide cells both constants were a median 2% above those of a method in VASP, whose static constant erred by about 25% against measured oxides. That one was 1.6 to 1.8 times too high for five of nine films with much La or Zr, and only 0.4 to 0.6 of the four highest measured constants, those of Nb₂O₅, SrTa₂O₆, LaLuO₃ and a bismuth borate.", "electronic_dielectric_constant": 2.24, "static_dielectric_constant": 4.32, "mean_born_charges_e": {"Al": 2.74, "O": -1.58, "P": 3.5, "Si": 3.17}}, "run_times": ["r²SCAN+rVV10 relaxation, perturbation theory with a field and Allen–Feldman sums in our DFT code (98 atoms): 375 s on 16 vCPUs (AMD EPYC)."]}